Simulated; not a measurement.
{"material": "monolayer SnS₂ on Hf(10-10)", "family": "contacts to monolayer semiconductors", "design": {"channel": "SnS2", "contact": "Hf", "face": "(10-10)"}, "system": "monolayer SnS₂ on Hf(10-10)", "channel": "SnS₂", "contact": "Hf", "contact_structure": "hcp", "contact_face": "(10-10)", "method": "One unstrained sheet on a slab of the contact, relaxed in r²SCAN+rVV10 by our DFT code, with 0.1 eV of Gaussian smearing, from a structure that the learned potential PET-MAD had chosen and relaxed. The free sheet's HSE06 band edges, with spin–orbit shifts from r²SCAN in VASP, are placed by the electrostatic potential at the sheet's innermost atoms. The values are the cells' weighted mean.", "check_against_measurements": {"summary": "Against published spectra of 18 monolayers on clean conductors (such as those of Bruix et al.), hole barriers were 0.20 eV off (root mean square, and 0.64 at worst), and the change from one channel to another 0.13 eV off, while three monolayer transistors' electron barriers (Xing et al. and Liu et al.) were 0.16 to 0.63 eV under the calculated ones. The change from one contact to another is much less sure: in those spectra it was 0.23 eV off, no better than predicting no change (0.20), and in devices, mostly of thicker flakes that were calculated as one sheet, it was 0.34 eV off against 0.42, a gain that rests on one laboratory's series, with only 5 of 14 large calculated changes measured at half their size or more. One more measured contact gave no result, as its relaxation didn't settle. A later comparison, with one spectrum each of MoSSe, WSSe, PtTe₂, phosphorene, arsenene and PbI₂ (such as that of Sakano et al.), was worse: their hole barriers were 0.38 eV off (0.73 for phosphorene), and a change of channel 0.41 eV, against 0.73 for predicting none. Beyond those, only the dichalcogenides of Mo and W, PtSe₂, InSe and GaSe were compared. The other properties, the metallic compounds and most of the other contacts weren't.", "properties": {"electron barrier": {"bar": "missed, with an error of 0.23 eV in a change of contact in spectra, against 0.20 for predicting no change, though it met the bar in devices and, over all the spectra, for a change of channel", "least_change_taken_as_resolved": "0.45 eV"}, "hole barrier": {"bar": "missed, with an error of 0.23 eV in a change of contact in spectra, against 0.20 for predicting no change, though it met the bar in devices and, over all the spectra, for a change of channel", "least_change_taken_as_resolved": "0.45 eV"}}, "failed": {"a barrier's change between two contacts, against spectra": "an error in a change of 0.23 eV, against a bar of 0.40 and 0.20 for predicting no change, though it beat that against devices"}}, "limits": "This is an ideal, clean and static contact to an undoped sheet, unlike a metal that is evaporated straight onto one. The free sheet's edges are moved rigidly, which leaves out the contact's screening of the gap and the mixing of their states. Barriers read from transistors can be far lower. Only pure Fe, Co and Ni have spin, and no charge density wave is looked for, though a contact's free top layer can relax into one. The sheet can shift one thin slab's work function by up to about 0.3 eV.", "caution": "Some of these results are doubtful; see the notes after them.", "definitions": "The electron barrier is the sheet's conduction edge less the Fermi level, and the hole barrier the Fermi level less its valence edge. The spacing is between the two facing planes of atoms. The work of separation parts the two without letting either relax.", "free_sheet": {"structure": "1T", "lattice_A": [3.655, 3.655], "ionisation_energy_eV": 7.399, "electron_affinity_eV": 4.935}, "values": {"electron_barrier_eV": 0.982, "hole_barrier_eV": 1.482, "work_function_of_slab_underside_eV": 3.923, "vacuum_level_change_on_adding_sheet_eV": 2.086, "rigid_work_of_separation_J_per_m2": 8.861, "spacing_between_outer_planes_A": 1.158}, "cells": [{"contact_thickness": "8 planes", "contact_strains": [-0.0003, -0.0062], "area_A2": 127.28, "weight": 0.5, "values": {"electron_barrier_eV": 0.988, "hole_barrier_eV": 1.476, "work_function_of_slab_underside_eV": 3.903, "vacuum_level_change_on_adding_sheet_eV": 2.112, "rigid_work_of_separation_J_per_m2": 8.854, "spacing_between_outer_planes_A": 1.159}, "largest_force_eV_per_A": 0.017, "structure_from_learned_potential": {"cell_A": [[-0.0, 6.331, 0.0], [-20.104, -3.165, 0.0], [0.0, 0.0, 30.18]], "symbols": ["Sn", "S", "S", "Sn", "S", "S", "Sn", "S", "S", "Sn", "S", "S", "Sn", "S", "S", "Sn", "S", "S", "Sn", "S", "S", "Sn", "S", "S", "Sn", "S", "S", "Sn", "S", "S", "Sn", "S", "S", "Hf", "Hf", "Hf", "Hf", "Hf", "Hf", "Hf", "Hf", "Hf", "Hf", "Hf", "Hf", "Hf", "Hf", "Hf", "Hf", "Hf", "Hf", "Hf", "Hf", "Hf", "Hf", "Hf", "Hf", "Hf", "Hf", "Hf", "Hf", "Hf", "Hf", "Hf", "Hf", "Hf", "Hf", "Hf", "Hf", "Hf", "Hf", "Hf", "Hf", "Hf", "Hf", "Hf", "Hf", "Hf", "Hf", "Hf", "Hf", "Hf", "Hf", "Hf", "Hf", "Hf", "Hf", "Hf", "Hf", "Hf", "Hf", "Hf", "Hf", "Hf", "Hf", "Hf", "Hf"], "positions_A": [[-18.001, 4.026, 20.484], [-18.406, 6.3, 21.573], [-17.592, 6.33, 17.14], [-14.58, 4.155, 21.476], [-14.788, 6.296, 22.859], [-13.632, 4.751, 17.455], [-16.177, 7.477, 21.003], [-16.628, 9.444, 22.593], [-14.23, 7.922, 17.897], [-10.965, 4.131, 21.707], [-10.987, 6.242, 23.173], [-8.953, 4.755, 17.756], [-12.753, 7.313, 21.635], [-12.867, 9.427, 23.096], [-11.152, 7.921, 17.744], [-7.344, 4.151, 21.653], [-7.245, 6.264, 23.115], [-5.878, 4.743, 17.896], [-9.135, 7.3, 21.716], [-9.125, 9.411, 23.18], [-6.47, 7.9, 17.458], [-3.927, 4.309, 21.021], [-3.479, 6.281, 22.603], [-2.489, 6.301, 17.098], [-5.528, 7.324, 21.495], [-5.317, 9.461, 22.883], [-2.511, 9.494, 17.14], [-0.002, 4.209, 20.02], [-0.0, 6.203, 21.614], [2.49, 6.305, 17.093], [-2.103, 7.193, 20.489], [-1.698, 9.465, 21.584], [-0.002, 7.801, 18.54], [-0.003, 0.046, 16.555], [-4.86, -0.004, 16.394], [-10.051, 0.004, 16.245], [-15.23, -0.002, 16.387], [-0.0, 3.104, 16.702], [-4.876, 3.155, 16.391], [-10.041, 3.171, 16.245], [-15.241, 3.17, 16.391], [-2.47, 4.73, 15.122], [-7.467, 4.749, 15.594], [-12.541, -1.576, 15.207], [-17.63, -1.581, 15.131], [-2.478, 1.58, 15.133], [-7.56, 1.587, 15.211], [-12.633, 1.593, 15.592], [-17.638, 1.568, 15.121], [0.0, 4.748, 13.54], [-5.026, 4.748, 13.54], [-10.052, 4.748, 13.54], [-15.078, -1.583, 13.54], [0.0, 1.583, 13.54], [-5.026, 1.583, 13.54], [-10.052, 1.583, 13.54], [-15.078, 1.583, 13.54], [-2.513, 3.166, 12.488], [-7.539, 3.166, 12.488], [-12.565, 3.166, 12.488], [-17.591, 3.166, 12.488], [-2.513, 0.0, 12.488], [-7.539, 0.0, 12.488], [-12.565, 0.0, 12.488], [-17.591, 0.0, 12.488], [0.0, 3.166, 10.711], [-5.026, 3.166, 10.711], [-10.052, 3.166, 10.711], [-15.078, 3.166, 10.711], [0.0, 6.331, 10.711], [-5.026, 0.0, 10.711], [-10.052, 0.0, 10.711], [-15.078, 0.0, 10.711], [-2.513, 1.583, 9.682], [-7.539, 1.583, 9.682], [-12.565, 1.583, 9.682], [-17.591, 1.583, 9.682], [-2.513, 4.748, 9.682], [-7.539, 4.748, 9.682], [-12.565, -1.583, 9.682], [-17.591, -1.583, 9.682], [0.0, 1.583, 7.94], [-5.026, 1.583, 7.94], [-10.052, 1.583, 7.94], [-15.078, 1.583, 7.94], [0.0, 4.748, 7.94], [-5.026, 4.748, 7.94], [-10.052, 4.748, 7.94], [-15.078, -1.583, 7.94], [-2.513, 0.0, 7.0], [-7.539, 0.0, 7.0], [-12.565, 0.0, 7.0], [-17.591, 0.0, 7.0], [-2.513, 3.166, 7.0], [-7.539, 3.166, 7.0], [-12.565, 3.166, 7.0], [-17.591, 3.166, 7.0]]}, "structure_after_dft": {"cell_A": [[-0.0, 6.331, 0.0], [-20.104, -3.165, 0.0], [0.0, 0.0, 30.18]], "symbols": ["Sn", "S", "S", "Sn", "S", "S", "Sn", "S", "S", "Sn", "S", "S", "Sn", "S", "S", "Sn", "S", "S", "Sn", "S", "S", "Sn", "S", "S", "Sn", "S", "S", "Sn", "S", "S", "Sn", "S", "S", "Hf", "Hf", "Hf", "Hf", "Hf", "Hf", "Hf", "Hf", "Hf", "Hf", "Hf", "Hf", "Hf", "Hf", "Hf", "Hf", "Hf", "Hf", "Hf", "Hf", "Hf", "Hf", "Hf", "Hf", "Hf", "Hf", "Hf", "Hf", "Hf", "Hf", "Hf", "Hf", "Hf", "Hf", "Hf", "Hf", "Hf", "Hf", "Hf", "Hf", "Hf", "Hf", "Hf", "Hf", "Hf", "Hf", "Hf", "Hf", "Hf", "Hf", "Hf", "Hf", "Hf", "Hf", "Hf", "Hf", "Hf", "Hf", "Hf", "Hf", "Hf", "Hf", "Hf", "Hf"], "positions_A": [[-18.014, 4.165, 20.494], [-18.42, 6.416, 21.627], [-17.598, 6.322, 17.169], [-14.594, 4.266, 21.206], [-14.746, 6.388, 22.632], [-13.619, 4.755, 17.451], [-16.232, 7.543, 20.859], [-16.552, 9.525, 22.471], [-14.166, 7.928, 17.923], [-10.955, 4.246, 21.337], [-10.955, 6.337, 22.839], [-9.014, 4.756, 17.795], [-12.746, 7.392, 21.317], [-12.836, 9.531, 22.755], [-11.09, 7.922, 17.795], [-7.358, 4.226, 21.317], [-7.268, 6.366, 22.755], [-5.938, 4.762, 17.923], [-9.148, 7.411, 21.337], [-9.149, 9.502, 22.839], [-6.484, 7.92, 17.452], [-3.872, 4.377, 20.861], [-3.551, 6.36, 22.471], [-2.493, 6.299, 17.125], [-5.51, 7.432, 21.206], [-5.358, 9.553, 22.633], [-2.505, 9.487, 17.169], [-0.0, 4.327, 20.033], [-0.0, 6.311, 21.633], [2.493, 6.3, 17.125], [-2.09, 7.331, 20.495], [-1.683, 9.581, 21.627], [0.0, 7.818, 18.566], [0.0, 0.065, 16.575], [-4.855, -0.014, 16.413], [-10.054, 0.005, 16.26], [-15.248, 0.016, 16.429], [0.0, 3.072, 16.674], [-4.855, 3.181, 16.429], [-10.049, 3.17, 16.26], [-15.249, 3.152, 16.413], [-2.434, 4.727, 15.168], [-7.497, 4.753, 15.612], [-12.493, -1.577, 15.283], [-17.612, -1.589, 15.157], [-2.491, 1.576, 15.157], [-7.61, 1.589, 15.283], [-12.607, 1.588, 15.612], [-17.669, 1.562, 15.168], [0.0, 4.748, 13.537], [-5.026, 4.748, 13.537], [-10.052, 4.748, 13.537], [-15.078, -1.583, 13.537], [0.0, 1.583, 13.537], [-5.026, 1.583, 13.537], [-10.052, 1.583, 13.537], [-15.078, 1.583, 13.537], [-2.513, 3.166, 12.541], [-7.539, 3.166, 12.541], [-12.565, 3.166, 12.541], [-17.591, 3.166, 12.541], [-2.513, 0.0, 12.541], [-7.539, 0.0, 12.541], [-12.565, 0.0, 12.541], [-17.591, 0.0, 12.541], [0.0, 3.166, 10.765], [-5.026, 3.166, 10.765], [-10.052, 3.166, 10.765], [-15.078, 3.166, 10.765], [0.0, 6.331, 10.765], [-5.026, 0.0, 10.765], [-10.052, 0.0, 10.765], [-15.078, 0.0, 10.765], [-2.513, 1.583, 9.794], [-7.539, 1.583, 9.794], [-12.565, 1.583, 9.794], [-17.591, 1.583, 9.794], [-2.513, 4.748, 9.794], [-7.539, 4.748, 9.794], [-12.565, -1.583, 9.794], [-17.591, -1.583, 9.794], [0.0, 1.583, 8.025], [-5.026, 1.583, 8.025], [-10.052, 1.583, 8.025], [-15.078, 1.583, 8.025], [0.0, 4.748, 8.025], [-5.026, 4.748, 8.025], [-10.052, 4.748, 8.025], [-15.078, -1.583, 8.025], [-2.513, 0.0, 7.124], [-7.539, 0.0, 7.124], [-12.565, 0.0, 7.124], [-17.591, 0.0, 7.124], [-2.513, 3.166, 7.124], [-7.539, 3.166, 7.124], [-12.565, 3.166, 7.124], [-17.591, 3.166, 7.124]]}}, {"contact_thickness": "10 planes", "contact_strains": [-0.0003, -0.0062], "area_A2": 127.28, "weight": 0.5, "values": {"electron_barrier_eV": 0.976, "hole_barrier_eV": 1.487, "work_function_of_slab_underside_eV": 3.943, "vacuum_level_change_on_adding_sheet_eV": 2.06, "rigid_work_of_separation_J_per_m2": 8.867, "spacing_between_outer_planes_A": 1.158}, "largest_force_eV_per_A": 0.018, "structure_from_learned_potential": {"cell_A": [[-0.0, 6.331, 0.0], [-20.104, -3.165, 0.0], [0.0, 0.0, 32.932]], "symbols": ["Sn", "S", "S", "Sn", "S", "S", "Sn", "S", "S", "Sn", "S", "S", "Sn", "S", "S", "Sn", "S", "S", "Sn", "S", "S", "Sn", "S", "S", "Sn", "S", "S", "Sn", "S", "S", "Sn", "S", "S", "Hf", "Hf", "Hf", "Hf", "Hf", "Hf", "Hf", "Hf", "Hf", "Hf", "Hf", "Hf", "Hf", "Hf", "Hf", "Hf", "Hf", "Hf", "Hf", "Hf", "Hf", "Hf", "Hf", "Hf", "Hf", "Hf", "Hf", "Hf", "Hf", "Hf", "Hf", "Hf", "Hf", "Hf", "Hf", "Hf", "Hf", "Hf", "Hf", "Hf", "Hf", "Hf", "Hf", "Hf", "Hf", "Hf", "Hf", "Hf", "Hf", "Hf", "Hf", "Hf", "Hf", "Hf", "Hf", "Hf", "Hf", "Hf", "Hf", "Hf", "Hf", "Hf", "Hf", "Hf", "Hf", "Hf", "Hf", "Hf", "Hf", "Hf", "Hf", "Hf", "Hf", "Hf", "Hf", "Hf", "Hf", "Hf", "Hf", "Hf"], "positions_A": [[-18.014, 3.958, 23.279], [-18.409, 6.238, 24.362], [-17.592, 6.327, 19.926], [-14.592, 4.077, 24.235], [-14.786, 6.214, 25.624], [-13.639, 4.754, 20.244], [-16.182, 7.406, 23.78], [-16.627, 9.368, 25.376], [-14.232, 7.923, 20.68], [-10.968, 4.041, 24.459], [-10.993, 6.151, 25.926], [-8.961, 4.764, 20.54], [-12.757, 7.222, 24.386], [-12.872, 9.339, 25.842], [-11.154, 7.927, 20.528], [-7.35, 4.062, 24.404], [-7.253, 6.179, 25.861], [-5.878, 4.748, 20.678], [-9.146, 7.21, 24.466], [-9.129, 9.322, 25.932], [-6.467, 7.908, 20.243], [-3.934, 4.239, 23.797], [-3.488, 6.204, 25.388], [-2.491, 6.299, 19.882], [-5.526, 7.244, 24.255], [-5.329, 9.379, 25.647], [-2.511, 9.491, 19.924], [-0.006, 4.154, 22.814], [-0.005, 6.143, 24.421], [2.49, 6.303, 19.874], [-2.1, 7.124, 23.284], [-1.706, 9.402, 24.369], [-0.001, 7.782, 21.331], [-0.003, 0.041, 19.338], [-4.863, -0.0, 19.174], [-10.056, 0.009, 19.025], [-15.23, -0.002, 19.171], [0.0, 3.097, 19.495], [-4.875, 3.158, 19.173], [-10.045, 3.176, 19.025], [-15.241, 3.171, 19.172], [-2.468, 4.727, 17.906], [-7.47, 4.761, 18.377], [-12.547, -1.574, 17.994], [-17.63, -1.581, 17.914], [-2.476, 1.579, 17.918], [-7.56, 1.596, 17.996], [-12.638, 1.594, 18.376], [-17.639, 1.564, 17.905], [0.0, 4.748, 16.328], [-5.026, 4.748, 16.328], [-10.052, 4.748, 16.328], [-15.078, -1.583, 16.328], [0.0, 1.583, 16.328], [-5.026, 1.583, 16.328], [-10.052, 1.583, 16.328], [-15.078, 1.583, 16.328], [-2.513, 3.166, 15.274], [-7.539, 3.166, 15.274], [-12.565, 3.166, 15.274], [-17.591, 3.166, 15.274], [-2.513, 0.0, 15.274], [-7.539, 0.0, 15.274], [-12.565, 0.0, 15.274], [-17.591, 0.0, 15.274], [0.0, 3.166, 13.477], [-5.026, 3.166, 13.477], [-10.052, 3.166, 13.477], [-15.078, 3.166, 13.477], [0.0, 6.331, 13.477], [-5.026, 0.0, 13.477], [-10.052, 0.0, 13.477], [-15.078, 0.0, 13.477], [-2.513, 1.583, 12.487], [-7.539, 1.583, 12.487], [-12.565, 1.583, 12.487], [-17.591, 1.583, 12.487], [-2.513, 4.748, 12.487], [-7.539, 4.748, 12.487], [-12.565, -1.583, 12.487], [-17.591, -1.583, 12.487], [0.0, 1.583, 10.692], [-5.026, 1.583, 10.692], [-10.052, 1.583, 10.692], [-15.078, 1.583, 10.692], [0.0, 4.748, 10.692], [-5.026, 4.748, 10.692], [-10.052, 4.748, 10.692], [-15.078, -1.583, 10.692], [-2.513, 0.0, 9.685], [-7.539, 0.0, 9.685], [-12.565, 0.0, 9.685], [-17.591, 0.0, 9.685], [-2.513, 3.166, 9.685], [-7.539, 3.166, 9.685], [-12.565, 3.166, 9.685], [-17.591, 3.166, 9.685], [0.0, 6.331, 7.93], [-5.026, 0.0, 7.93], [-10.052, 0.0, 7.93], [-15.078, 0.0, 7.93], [0.0, 3.166, 7.93], [-5.026, 3.166, 7.93], [-10.052, 3.166, 7.93], [-15.078, 3.166, 7.93], [-2.513, 4.748, 7.0], [-7.539, 4.748, 7.0], [-12.565, -1.583, 7.0], [-17.591, -1.583, 7.0], [-2.513, 1.583, 7.0], [-7.539, 1.583, 7.0], [-12.565, 1.583, 7.0], [-17.591, 1.583, 7.0]]}, "structure_after_dft": {"cell_A": [[-0.0, 6.331, 0.0], [-20.104, -3.165, 0.0], [0.0, 0.0, 32.932]], "symbols": ["Sn", "S", "S", "Sn", "S", "S", "Sn", "S", "S", "Sn", "S", "S", "Sn", "S", "S", "Sn", "S", "S", "Sn", "S", "S", "Sn", "S", "S", "Sn", "S", "S", "Sn", "S", "S", "Sn", "S", "S", "Hf", "Hf", "Hf", "Hf", "Hf", "Hf", "Hf", "Hf", "Hf", "Hf", "Hf", "Hf", "Hf", "Hf", "Hf", "Hf", "Hf", "Hf", "Hf", "Hf", "Hf", "Hf", "Hf", "Hf", "Hf", "Hf", "Hf", "Hf", "Hf", "Hf", "Hf", "Hf", "Hf", "Hf", "Hf", "Hf", "Hf", "Hf", "Hf", "Hf", "Hf", "Hf", "Hf", "Hf", "Hf", "Hf", "Hf", "Hf", "Hf", "Hf", "Hf", "Hf", "Hf", "Hf", "Hf", "Hf", "Hf", "Hf", "Hf", "Hf", "Hf", "Hf", "Hf", "Hf", "Hf", "Hf", "Hf", "Hf", "Hf", "Hf", "Hf", "Hf", "Hf", "Hf", "Hf", "Hf", "Hf", "Hf", "Hf", "Hf"], "positions_A": [[-18.015, 4.117, 23.26], [-18.423, 6.367, 24.392], [-17.596, 6.319, 19.936], [-14.596, 4.213, 23.96], [-14.745, 6.332, 25.39], [-13.615, 4.758, 20.222], [-16.233, 7.488, 23.621], [-16.551, 9.472, 25.231], [-14.161, 7.932, 20.689], [-10.955, 4.189, 24.08], [-10.955, 6.279, 25.584], [-9.018, 4.754, 20.57], [-12.749, 7.332, 24.064], [-12.834, 9.473, 25.5], [-11.086, 7.92, 20.569], [-7.356, 4.166, 24.064], [-7.271, 6.307, 25.5], [-5.943, 4.766, 20.689], [-9.151, 7.354, 24.08], [-9.151, 9.444, 25.584], [-6.488, 7.924, 20.222], [-3.872, 4.323, 23.62], [-3.555, 6.306, 25.23], [-2.497, 6.296, 19.886], [-5.511, 7.379, 23.959], [-5.36, 9.498, 25.389], [-2.507, 9.484, 19.936], [-0.001, 4.281, 22.798], [-0.001, 6.265, 24.399], [2.497, 6.296, 19.887], [-2.09, 7.282, 23.26], [-1.682, 9.533, 24.392], [-0.0, 7.797, 21.329], [0.0, 0.057, 19.334], [-4.862, -0.009, 19.177], [-10.053, 0.004, 19.03], [-15.243, 0.014, 19.199], [0.0, 3.07, 19.449], [-4.86, 3.179, 19.199], [-10.05, 3.17, 19.03], [-15.242, 3.156, 19.178], [-2.438, 4.724, 17.933], [-7.504, 4.75, 18.388], [-12.493, -1.578, 18.043], [-17.612, -1.59, 17.92], [-2.491, 1.576, 17.92], [-7.61, 1.588, 18.043], [-12.6, 1.585, 18.388], [-17.666, 1.559, 17.933], [0.0, 4.748, 16.313], [-5.026, 4.748, 16.313], [-10.052, 4.748, 16.313], [-15.078, -1.583, 16.313], [0.0, 1.583, 16.313], [-5.026, 1.583, 16.313], [-10.052, 1.583, 16.313], [-15.078, 1.583, 16.313], [-2.513, 3.166, 15.311], [-7.539, 3.166, 15.311], [-12.565, 3.166, 15.311], [-17.591, 3.166, 15.311], [-2.513, 0.0, 15.311], [-7.539, 0.0, 15.311], [-12.565, 0.0, 15.311], [-17.591, 0.0, 15.311], [0.0, 3.166, 13.526], [-5.026, 3.166, 13.526], [-10.052, 3.166, 13.526], [-15.078, 3.166, 13.526], [0.0, 6.331, 13.526], [-5.026, 0.0, 13.526], [-10.052, 0.0, 13.526], [-15.078, 0.0, 13.526], [-2.513, 1.583, 12.562], [-7.539, 1.583, 12.562], [-12.565, 1.583, 12.562], [-17.591, 1.583, 12.562], [-2.513, 4.748, 12.562], [-7.539, 4.748, 12.562], [-12.565, -1.583, 12.562], [-17.591, -1.583, 12.562], [0.0, 1.583, 10.752], [-5.026, 1.583, 10.752], [-10.052, 1.583, 10.752], [-15.078, 1.583, 10.752], [0.0, 4.748, 10.752], [-5.026, 4.748, 10.752], [-10.052, 4.748, 10.752], [-15.078, -1.583, 10.752], [-2.513, 0.0, 9.788], [-7.539, 0.0, 9.788], [-12.565, 0.0, 9.788], [-17.591, 0.0, 9.788], [-2.513, 3.166, 9.788], [-7.539, 3.166, 9.788], [-12.565, 3.166, 9.788], [-17.591, 3.166, 9.788], [0.0, 6.331, 8.018], [-5.026, 0.0, 8.018], [-10.052, 0.0, 8.018], [-15.078, 0.0, 8.018], [0.0, 3.166, 8.018], [-5.026, 3.166, 8.018], [-10.052, 3.166, 8.018], [-15.078, 3.166, 8.018], [-2.513, 4.748, 7.126], [-7.539, 4.748, 7.126], [-12.565, -1.583, 7.126], [-17.591, -1.583, 7.126], [-2.513, 1.583, 7.126], [-7.539, 1.583, 7.126], [-12.565, 1.583, 7.126], [-17.591, 1.583, 7.126]]}}], "notes_on_the_results": {"notes": ["in the first cell, the atoms of the sheet's lowest plane lie from 0.69 to 2.13 Å over the contact's top plane, and the barriers are means over places that differ by up to 0.47 eV", "in the second cell, the atoms of the sheet's lowest plane lie from 0.69 to 2.13 Å over the contact's top plane, and the barriers are means over places that differ by up to 0.48 eV", "a bond in the sheet has changed by over 10%, so the barriers only say where the free sheet's edges would lie"]}, "run_times": ["starting structure from the learned potential PET-MAD, 2 runs (97 to 113 atoms): 110 to 119 s each on 16 vCPUs (AMD EPYC).", "r²SCAN+rVV10 relaxation in our DFT code, 2 runs (97 to 113 atoms): 1,384 to 2,239 s each on 60 vCPUs (AMD EPYC).", "r²SCAN+rVV10 single point in our DFT code, 2 runs (97 to 113 atoms): 317 to 347 s each on 60 vCPUs (AMD EPYC).", "r²SCAN+rVV10 single points on the whole and its two parts in our DFT code, 2 runs (97 to 113 atoms): 400 to 529 s each on 60 vCPUs (AMD EPYC)."]}